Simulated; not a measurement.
{"formula": "La2Cu5Au5", "space_group": "Pmmm", "property": "relaxed structure and formation energy", "method": {"name": "r²SCAN", "program": "our DFT code", "known_error": "On alloys and other crystals with few anions or none in our tests, it missed measured formation enthalpies by 0.05 eV per atom and volumes by 1.5% on average. Its competing phases and elements may have used any of our builds. Put on one zero, their energies agreed within 0.13 meV per atom in nine of ten, but about one magnetic run in fifty ended in another state."}, "notes": ["A learned potential took the relaxation's first steps, and DFT finished it. No distortion of lower symmetry was looked for, except any that an order of spins or orbitals brings, so the crystal may be unstable against one.", "The values with spin–orbit coupling rest on a further run, with no atom moved. All the others leave it out. In our tests on six compounds, our DFT code and VASP differed by 0.01 eV per atom on average in the coupling's effect on the formation energy.", "The hull is built from a list of measured and predicted phases of these elements, in the same method. Most of those were relaxed by a learned potential and then loosely by DFT, which in a few left the potential's cell as it was.", "In our tests the cohesive energies of 22 transition metals missed by 0.4 eV per atom on average, and a compound carries its elements' errors in proportion.", "The states at the Fermi level are averaged over about 0.1 eV.", "A label such as La1 counts that element's sites, in the structure's order.", "The formation energy is relative to double hcp La, fcc Cu and fcc Au.", "Our list of phases has no other structure of this formula, so none was compared."], "structure": {"cell": {"a": 4.351, "b": 5.284, "c": 9.606}, "sites": [["La", "1a", 0, 0, 0], ["La", "1g", 0, 0.5, 0.5], ["Cu", "1d", 0.5, 0, 0.5], ["Cu", "4v", 0.5, 0.2488, 0.2595], ["Au", "1f", 0.5, 0.5, 0], ["Au", "2q", 0, 0, 0.333], ["Au", "2r", 0, 0.5, 0.1825]], "relaxed_in": "r²SCAN", "before_relaxation": {"source": "a calculated one from the Alexandria database", "space_group": "Pmmm", "cell": {"a": 4.426, "b": 5.343, "c": 9.604}, "sites": [["La", "1a", 0, 0, 0], ["La", "1g", 0, 0.5, 0.5], ["Cu", "1d", 0.5, 0, 0.5], ["Cu", "4v", 0.5, 0.2483, 0.259], ["Au", "1f", 0.5, 0.5, 0], ["Au", "2q", 0, 0, 0.3331], ["Au", "2r", 0, 0.5, 0.1815]]}}, "values": {"formation_energy_eV_per_atom": -0.4, "energy_above_hull_meV_per_atom": 78, "cohesive_energy_eV_per_atom": 4.1, "band_gap_eV": 0.0, "states_at_fermi_level_per_eV_per_atom": 0.48, "unenhanced_sommerfeld_coefficient_mJ_per_K2_per_mol_of_atoms": 1.13, "density_g_per_cm3": 11.88, "volume_Å3_per_atom": 18.41, "magnetic_order": "none", "formation_energy_with_spin_orbit_eV_per_atom": -0.418, "band_gap_with_spin_orbit_eV": 0.0, "states_at_fermi_level_with_spin_orbit_per_eV_per_atom": 0.48, "dimensions_of_bonding": 3, "is_polar": false, "nearest_neighbours_Å": {"Cu–Cu": 2.63, "Cu–Au": 2.64, "Au–Au": 2.79, "La–Au": 3.05}, "neighbours": {"La1": "10 Au (4 at 3.17, 2 at 3.20 and 4 at 3.42 Å) and 8 Cu at 3.56 Å", "La2": "6 Au (2 at 3.05 and 4 at 3.09 Å) and 12 Cu (4 at 3.42 and 8 at 3.44 Å)", "Cu1": "4 Cu at 2.66 Å, 4 Au at 2.70 Å and 4 La at 3.42 Å [icosahedron]", "Cu2": "3 Cu (1 at 2.63, 1 at 2.65 and 1 at 2.66 Å), 5 Au (2 at 2.64, 2 at 2.65 and 1 at 2.82 Å) and 4 La (2 at 3.44 and 2 at 3.56 Å) [icosahedron]", "Au1": "4 Au at 2.79 Å, 4 Cu at 2.82 Å and 4 La at 3.42 Å [distorted icosahedron]", "Au2": "6 Cu (4 at 2.64 and 2 at 2.70 Å), 3 Au (2 at 3.01 and 1 at 3.21 Å) and 3 La (2 at 3.09 and 1 at 3.20 Å)", "Au3": "4 Cu at 2.65 Å, 4 Au (2 at 2.79 and 2 at 3.01 Å) and 3 La (1 at 3.05 and 2 at 3.17 Å)"}, "lowest_mixture_of_other_formulas": [{"formula": "Cu", "share_of_atoms": 0.417}, {"formula": "LaAu3", "space_group": "P2_1/m", "share_of_atoms": 0.333, "formation_energy_eV_per_atom": -0.774, "structure_is_from": "our own calculations"}, {"formula": "LaAu2", "space_group": "Imma", "share_of_atoms": 0.25, "formation_energy_eV_per_atom": -0.883, "structure_is_from": "the Materials Project"}], "energy_above_that_mixture_meV_per_atom": 78}, "notes_on_the_results": {"notes": ["No lower state came from starting with parallel or opposed spins."]}, "run_times": {"relaxation_and_ground_state": ["The learned potential PET-MAD, first guess at the structure, which DFT may not use (12 atoms): 12 s on 4 vCPUs (Intel Xeon).", "Our DFT code, r²SCAN single point, 9 runs (12 atoms): from 10 s (168 k-points, light settings) to 38 s (150 k-points, spin-polarised, light settings) on 4 vCPUs, summing to 3.2 min.", "Our DFT code, r²SCAN single point, 5 runs: from 15 s (24 atoms, 90 k-points, spin-polarised, light settings) to 55 s (24 atoms, 96 k-points, spin-polarised, light settings) on 16 vCPUs (Intel Xeon), summing to 2.8 min.", "Our DFT code, r²SCAN relaxation, 2 runs (12 atoms): 19 s (180 k-points, 4 steps) and 24 s (432 k-points, 5 steps) on 16 vCPUs (Intel Xeon).", "Our DFT code, r²SCAN single point with band energies (12 atoms, 210 k-points, bands at 195 k-points): 37 s on 16 vCPUs (Intel Xeon).", "Our DFT code, r²SCAN single point with density of states (12 atoms, 108 k-points, 864-point k-mesh for the density of states): 13 s on 16 vCPUs (Intel Xeon).", "Our DFT code, r²SCAN+SOC single point with density of states (12 atoms, 108 k-points, 864-point k-mesh for the density of states): 69 s on 16 vCPUs (Intel Xeon).", "Together these used 1.7 vCPU-hours."]}}